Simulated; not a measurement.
{"formula": "TaP2O7", "space_group": "P2_1", "property": "relaxed structure and formation energy", "method": {"name": "r²SCAN", "program": "dft", "known_error": "On oxides and halides in our tests, it missed measured formation enthalpies by 0.07 eV per atom and volumes by 1% on average. Its competing phases and elements may have used any of our builds. Put on one zero, their energies agreed within 0.13 meV per atom in nine of ten, but about one magnetic run in fifty ended in another state."}, "notes": ["A learned potential took the relaxation's first steps, and DFT finished it. No distortion of lower symmetry was looked for, except any that an order of spins or orbitals brings, so the crystal may be unstable against one.", "The values with spin–orbit coupling rest on a further run, with no atom moved and the spins started along c. All the others leave it out.", "The hull is built from a list of measured and predicted phases of these elements, in the same method. Most of those were relaxed by a learned potential and then loosely by DFT, which in a few left the potential's cell as it was.", "In our tests the cohesive energies of 22 transition metals missed by 0.4 eV per atom on average, and a compound carries its elements' errors in proportion.", "A label such as P1 counts that element's sites, in the structure's order.", "The formation energy is relative to bcc Ta, black P (measured enthalpies usually start from red P or else from white P, which lies higher) and O₂ molecules.", "The magnetic orders were compared without spin–orbit coupling, which is strong on Ta, and can change which is lowest.", "r²SCAN can choose the wrong magnetic order, or give one to a crystal that really has none."], "caution": "Some of these results are doubtful; see the notes after them.", "structure": {"cell": {"a": 5.015, "b": 8.403, "c": 6.95, "beta": 106.92}, "sites": [["Ta", "2a", 0.2093, 0, 0.2261], ["P", "2a", 0.235, 0.7297, 0.5998], ["P", "2a", 0.3945, 0.3167, 0.0134], ["O", "2a", 0.0062, 0.1692, 0.3267], ["O", "2a", 0.1266, 0.8262, 0.4106], ["O", "2a", 0.1648, 0.4391, 0.9754], ["O", "2a", 0.2894, 0.148, 0.0128], ["O", "2a", 0.4072, 0.8536, 0.7651], ["O", "2a", 0.4246, 0.8357, 0.1282], ["O", "2a", 0.4258, 0.5941, 0.5822]], "relaxed_in": "r²SCAN", "before_relaxation": {"source": "a guess, made by putting other elements into another crystal's structure, and relaxing or resizing it with learned potentials", "space_group": "P2_1", "cell": {"a": 5.002, "b": 8.253, "c": 7.149, "beta": 106.42}, "sites": [["Ta", "2a", 0.2096, 0, 0.2292], ["P", "2a", 0.2444, 0.7401, 0.6138], ["P", "2a", 0.3935, 0.3131, 0.0056], ["O", "2a", 0.005, 0.1801, 0.3254], ["O", "2a", 0.1565, 0.8455, 0.4339], ["O", "2a", 0.1569, 0.4347, 0.9573], ["O", "2a", 0.2879, 0.1421, 0.0173], ["O", "2a", 0.4174, 0.8603, 0.7804], ["O", "2a", 0.4249, 0.8262, 0.1318], ["O", "2a", 0.4347, 0.6012, 0.5949]]}}, "values": {"formation_energy_eV_per_atom": -2.489, "energy_above_hull_meV_per_atom": 72, "cohesive_energy_eV_per_atom": 5.95, "band_gap_eV": 0.57, "gap_is_direct": true, "least_direct_gap_eV": 0.57, "density_g_per_cm3": 4.21, "volume_Å3_per_atom": 14.01, "magnetic_order": "ferromagnetic", "kind_of_order_is_decided_in_this_method": false, "net_moment_μB_per_formula_unit": 1.0, "formation_energy_with_spin_orbit_eV_per_atom": -2.489, "band_gap_with_spin_orbit_eV": 0.56, "dimensions_of_bonding": 3, "is_polar": true, "nearest_neighbours_Å": {"P–O": 1.51, "Ta–O": 1.99}, "neighbours": {"Ta": "6 O at 1.99 to 2.08 Å [TaO₆ octahedron, angles 85 to 100°]", "P1 and P2": "4 O at 1.51 to 1.60 Å", "O1, O2, O3, O4, O6 and O7": "1 P at 1.51 to 1.53 Å and 1 Ta at 1.99 to 2.08 Å (P–O–Ta 134 to 153°)", "O5": "2 P at 1.60 Å (128° apart)"}, "lowest_mixture_of_other_formulas": [{"formula": "TaO(PO4)", "space_group": "Pnma", "share_of_atoms": 0.7, "formation_energy_eV_per_atom": -2.812, "structure_is_from": "the Materials Project"}, {"formula": "P2O5", "space_group": "Pnma", "share_of_atoms": 0.28, "formation_energy_eV_per_atom": -2.118, "structure_is_from": "the Materials Project"}, {"formula": "P", "share_of_atoms": 0.02}], "energy_above_that_mixture_meV_per_atom": 72}, "notes_on_the_results": {"notes": ["Through its 6 O, Ta shares corners with 6 P. Through its 4 O, each P shares corners with 3 Ta and 1 P (P–O–P 128°).", "Another structure of this formula, one from the Materials Project in space group Pa-3, lies 15 meV per atom above the crystal.", "The magnetic order is undecided, since the lowest states are too close to rank with confidence.", "The gap depends on the order: in r²SCAN and on the same k-points, another state, with opposed spins and no net moment, has a gap that is 0.13 eV wider.", "The band gap is direct, at Γ. Both edges of the gap belong to the majority spin.", "Without a U, the gap in r²SCAN of a compound with moments on an open d shell can be several times too narrow."]}, "run_times": {"relaxation_and_ground_state": ["The learned potential PET-MAD, first guess at the structure, which DFT may not use (20 atoms): 15 s on 4 vCPUs (AMD EPYC).", "r²SCAN single point, 3 runs (20 atoms): from 14 s (40 k-points, light settings) to 37 s (36 k-points, spin-polarised) on 4 vCPUs (AMD EPYC), summing to 75 s.", "r²SCAN single point, 21 runs (spin-polarised): from 8 s (20 atoms, 48 k-points, light settings) to 1.9 min (80 atoms, 48 k-points) on 16 vCPUs (AMD EPYC), summing to 7.7 min.", "r²SCAN relaxation (20 atoms, 72 k-points, spin-polarised, 11 steps): 51 s on 16 vCPUs (AMD EPYC).", "r²SCAN single point with band energies, 3 runs (20 atoms, spin-polarised): from 15 s (40 k-points, bands at 18 k-points) to 62 s (192 k-points, bands at 126 k-points) on 16 vCPUs (AMD EPYC), summing to 1.8 min.", "r²SCAN+SOC single point with band energies (20 atoms, 40 k-points, bands at 18 k-points): 25 s on 16 vCPUs (AMD EPYC).", "Together these used 3.0 vCPU-hours."]}}